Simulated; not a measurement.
{"formula": "Ca4GdO(BO3)3", "space_group": "Cm", "property": "relaxed structure and ground state", "method": {"name": "RPBE", "program": "dft", "in_general": "The crystal is relaxed with density functional theory in a plane-wave PAW code, using RPBE, a GGA functional, with spin. DFT starts from a learned potential's guess (PET-MAD or PET-OMat) where that lies near the starting structure, and from the starting structure too where the guess goes far. A few collinear magnetic orders are tried wherever a moment survives, and the relaxation keeps the starting symmetry unless such an order lowers it. All this is at 0 K, for perfectly ordered crystals, without zero-point energy, spin–orbit coupling, a Hubbard U or long-range dispersion forces."}, "structure": {"cell": {"a": 8.237, "b": 16.364, "c": 3.626, "beta": 101.41}, "sites": [["Ca", "4b", 0, 0.1131, 0], ["Ca", "4b", 0.1212, 0.3191, 0.3341], ["Gd", "2a", 0.3592, 0, 0.6784], ["B", "2a", 0.7336, 0, 0.3752], ["B", "4b", 0.3053, 0.1955, 0.7515], ["O", "2a", 0.1884, 0, 0.0973], ["O", "2a", 0.5601, 0, 0.2877], ["O", "4b", 0.1492, 0.1727, 0.5553], ["O", "4b", 0.3187, 0.4261, 0.4189], ["O", "4b", 0.3227, 0.2704, 0.9351], ["O", "4b", 0.442, 0.1437, 0.7588]], "relaxed_in": "RPBE", "starting_structure": "a measured one from the Crystallography Open Database", "before_relaxation": {"space_group": "Cm", "cell": {"a": 8.078, "b": 15.981, "c": 3.552, "beta": 101.26}, "sites": [["Ca", "4b", 0, 0.1127, 0], ["Ca", "4b", 0.1203, 0.3184, 0.3258], ["Gd", "2a", 0.3585, 0, 0.6737], ["B", "2a", 0.7347, 0, 0.3748], ["B", "4b", 0.3076, 0.1944, 0.7556], ["O", "2a", 0.1844, 0, 0.0949], ["O", "2a", 0.5609, 0, 0.2824], ["O", "4b", 0.151, 0.1724, 0.5591], ["O", "4b", 0.3196, 0.4254, 0.4227], ["O", "4b", 0.3275, 0.2684, 0.951], ["O", "4b", 0.4447, 0.143, 0.7518]]}}, "values": {"volume_Å3_per_atom": 13.31, "density_g_per_cm3": 3.54, "formation_energy_eV_per_atom": -2.832, "band_gap_eV": 3.09, "least_direct_gap_eV": 3.09, "magnetic_order": "antiferromagnetic", "net_spin_moment_μB_per_formula_unit": 0.0, "largest_atomic_spin_moment_μB": 6.79}, "measured": ["Measured at an unlisted temperature: a = 8.078 Å, b = 15.981 Å, c = 3.552 Å and β = 101.26° (Mougel et al., Journal of Materials Chemistry, 1998; COD 7209446). The relaxed volume is 6.5% larger. In the measured cell, the relaxed fractional coordinates put every atom within 0.07 Å of its measured place."], "notes_on_the_results": {"notes": ["Relaxed Ca₄GdO(BO₃)₃: space group Cm, 18 atoms in the primitive cell, 13.31 Å³ per atom, 3.54 g/cm³", "Neighbours: Ca1 has 6 O at 2.35 to 2.42 Å [CaO₆ octahedron, angles 80 to 101°]. Ca2 has 8 O (6 at 2.37 to 2.59 and 2 at 2.98 to 3.00 Å). Gd has 6 O at 2.27 to 2.48 Å [GdO₆ octahedron, angles 77 to 105°; 2 more O at 3.30 Å]. B1 and B2 have 3 O at 1.39 to 1.41 Å. O1 has 2 Gd at 2.27 and 2.29 Å and 2 Ca at 2.40 Å. O2 has 1 B at 1.40 Å and 2 Gd at 2.38 and 2.48 Å. O3 and O4 have 1 B at 1.39 Å and 3 Ca at 2.35 to 2.52 Å. O5 has 1 B at 1.39 Å and 4 Ca (3 at 2.38 to 2.59 and 1 at 2.98 Å). O6 has 1 B at 1.41 Å, 2 Ca at 2.38 and 2.41 Å and 1 Gd at 2.45 Å. The shortest Ca–B distance is 2.79 Å, Ca–Ca 3.63 Å, Gd–Gd 3.63 Å and Ca–Gd 3.86 Å.", "Formation energy: −2.832 eV per atom, from fcc Ca (space group Fm-3m), ferromagnetic hcp Gd (space group P6_3/mmc), α-rhombohedral B (space group R-3m) and O₂ molecules.", "Magnetism: antiferromagnetic, with no net moment. Spins are opposed in all of the Gd–Gd pairs at 3.63 Å. The spins form alternating (1 1 −1) layers, 3.4 Å apart. The moments within atomic spheres, whose radii are about 0.4 of each atom's shortest bond and so grow with it, are Gd ±6.79 μB.", "This is the lowest state found from seven collinear starts. On the structure relaxed from parallel spins, rougher runs with fewer k-points give the states these energies in meV per Gd, by the share of Gd–Gd pairs that are opposed: this order (all at 3.63 Å, all at 8.24 Å and half at 9.16 Å), −2.9; all at 3.63 Å, none at 8.24 Å and none at 9.16 Å, −2.9; all at 3.63 Å, none at 8.24 Å and all at 9.16 Å, −2.9; half at 3.63 Å, all at 8.24 Å and half at 9.16 Å, −1.5; parallel, 0. With the full k-points, and relaxed only where that promised a gain, this state lies 2.9 meV per Gd below parallel spins. Relaxing this order promised next to no gain, so its structure is the one to which the parallel start relaxed. The list leaves out further states, from 0.0 up.", "Band gap (RPBE): 3.09 eV, direct. That is in the zone of the magnetic cell, which is twice as large as the crystal's primitive cell and folds its bands."]}, "run_times": {"this_calculation": ["RPBE single point, 9 runs (spin-polarised): from 11 s (18 atoms, 24 k-points, light settings) to 40 s (36 atoms, 12 k-points, light settings) on 4 vCPUs, summing to 3.0 min.", "RPBE single point, 4 runs (spin-polarised): from 21 s (72 atoms, 8 k-points, light settings) to 40 s (36 atoms, 96 k-points) on 16 vCPUs (AMD EPYC), summing to 1.8 min.", "RPBE relaxation (18 atoms, 48 k-points, spin-polarised, 8 steps): 59 s on 16 vCPUs (AMD EPYC).", "RPBE single point with band energies, 2 runs (36 atoms, 96 k-points, spin-polarised): 58 s (bands at 29 k-points) and 3.3 min (bands at 106 k-points) on 16 vCPUs.", "Together these used 2.1 vCPU-hours."]}}